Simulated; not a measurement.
{"material": "V₂B₃ on diamond(111)", "family": "contacts to diamond", "design": {"semiconductor": "diamond", "face": "(111)", "contact": "V2B3", "termination": null}, "name": "V₂B₃ on diamond(111)", "semiconductor": "diamond", "semiconductor_face": "(111)", "contact": "V2B3", "contact_structure": "relaxed from COD 1510956", "contact_space_group": "Cmcm", "spin": "none, so any magnetic order is left out", "terminating_element": null, "segregated_element": null, "method": "Periodic cells of alternating semiconductor and contact, each with two interfaces and its own orientation of the contact, which takes the strain. The learned potential PET-MAD chose each cell's endings and arrangement. Our DFT code then relaxed all but the semiconductor's middle in r²SCAN (PAW, 480 eV). A barrier joins r²SCAN's Fermi level to the bulk's HSE06 band edges through the electrostatic potential in that middle, with spin–orbit coupling in the valence edge. It and the interface energy are means of the cell's two interfaces. The interface energy is against the bulk semiconductor and the strained contact, whose strain energy is the learned potential's, at the chemical potentials given, which are in the middle of any range that is left free, and against the pure element for any added atoms. That with no reservoir has each cell at the potentials that favour it least, of those that the two crystals allow. A relaxation has settled once its forces are under 0.12 eV/Å and the next step promises under 0.03 eV, or once they are under 0.35 eV/Å and two steps have gained under 0.03 eV.", "check_against_measurements": {"summary": "This method failed its comparison with measurements on such contacts. Against published hole barriers of 38 contacts on bare or terminated diamond, it was 0.62 eV off (root mean square), and 0.31 eV too high on average. The difference between two contacts or terminations was 0.66 eV off, which ties with the 0.67 eV of predicting none. Compounds and interface energies are unchecked. That comparison came before terminated faces were made to keep their order, and a rerun of most of those cases was no better. The calculated gap is 5.30 eV, against a measured 5.47 (as quoted by Baumann and Nemanich, Journal of Applied Physics 83, 2072, 1998). So these values are this method's, and aren't known to be a real contact's.", "properties": {}}, "notes": ["with one cell, the barrier is that of the arrangement found, and another search could give a different one", "every interface is clean and at 0 K; the search lets the outer 3 to 4 Å of each crystal mix, which for a reactive metal can take up most or all of the contact, as that may be only 11 Å thick", "the search is short and can miss the lowest arrangement, and the barriers have no image lowering or band bending", "the k-mesh is shifted to leave out the zone's centre, so states at a band's very edge aren't sampled; a negative barrier means that the Fermi level lies in the band, and its size is rough", "VASP supplied the band edges' small steps from the k-mesh to the true extrema, and the spin–orbit shift"], "electron_barrier_eV": 3.93, "hole_barrier_eV": 1.36, "hse06_band_gap_eV": 5.3, "interface_energy_J_per_m2": 3.9, "interface_energy_with_no_reservoir_J_per_m2": 4.52, "values_are": "means over the cells", "cells_without_a_result": 0, "barrier_standard_error_eV": 0.14, "barrier_standard_error_is": "from the 0.14 eV by which such a contact's cells usually scatter", "chemical_potentials_against_the_elements_eV": {"C": 0.0, "V": -1.06, "B": -0.71}, "cells": [{"contact_face": "(010)", "contact_strains_percent": [3.1, -1.1], "area_angstrom2": 27.4, "formula": "C90B24V18", "electron_barrier_eV": 3.93, "hole_barrier_eV": 1.36, "interface_energy_J_per_m2": 3.9, "k_mesh": [6, 4, 1], "largest_force_eV_per_angstrom": 0.22, "relaxation_settled": true, "thickest_mixed_layer_angstrom": 0.0, "contact_atoms": 42, "contact_atoms_over_3.6_angstrom_from_the_semiconductors": 25, "structure_from_the_learned_potential": {"lattice_angstrom": [[0.0, 4.361, 0.0], [-6.294, -2.18, 0.0], [0.994, 0.21, 32.158]], "species": ["V", "V", "V", "B", "B", "B", "B", "B", "B", "V", "V", "V", "C", "C", "C", "C", "C", "C", "C", "C", "C", "C", "C", "C", "C", "C", "C", "C", "C", "C", "C", "C", "C", "C", "C", "C", "C", "C", "C", "C", "C", "C", "C", "C", "C", "C", "C", "C", "C", "C", "C", "C", "C", "C", "C", "C", "C", "C", "C", "C", "C", "C", "C", "C", "C", "C", "C", "C", "C", "C", "C", "C", "C", "C", "C", "C", "C", "C", "C", "C", "C", "C", "C", "C", "C", "C", "C", "C", "C", "C", "C", "C", "C", "C", "C", "C", "C", "C", "C", "C", "C", "C", "V", "V", "V", "B", "B", "B", "B", "B", "B", "V", "V", "V", "B", "B", "B", "B", "B", "B", "V", "V", "V", "V", "V", "V", "B", "B", "B", "B", "B", "B"], "cartesian_positions_angstrom": [[-5.849, 0.642, -12.806], [-1.662, 0.636, -12.8], [-3.756, 2.817, -12.794], [-5.86, -1.545, -11.92], [-3.755, 0.645, -11.92], [-1.654, 2.809, -11.913], [-4.795, -0.47, -11.087], [-0.619, 3.906, -11.076], [-2.707, 1.741, -11.062], [-2.702, -0.433, -10.274], [-0.558, 1.718, -10.275], [-4.852, 1.666, -10.243], [-6.27, 0.729, -8.476], [-3.753, 0.742, -8.477], [-1.279, 0.738, -8.47], [-5.026, -1.473, -8.454], [-2.491, 2.927, -8.438], [-6.283, -0.73, -8.01], [-5.02, 1.446, -7.997], [-3.767, -0.715, -7.998], [-2.51, 1.483, -7.983], [-1.238, 3.648, -7.984], [-1.241, 3.65, -6.417], [-2.512, 1.47, -6.421], [0.006, 1.468, -6.416], [-3.768, -0.707, -6.418], [-5.023, 1.462, -6.415], [-2.507, 0.018, -5.916], [-5.024, 0.015, -5.913], [-6.284, -2.168, -5.91], [-1.25, 2.195, -5.911], [-3.765, 2.197, -5.912], [-2.512, 0.004, -4.369], [-1.244, 2.188, -4.364], [-5.026, 0.004, -4.364], [0.009, 0.012, -4.361], [-3.78, 2.19, -4.369], [-5.03, -1.443, -3.85], [-2.514, 2.91, -3.86], [-3.767, 0.737, -3.858], [0.014, 2.918, -3.859], [-1.254, 0.733, -3.857], [-5.036, -1.454, -2.313], [-2.518, 2.907, -2.313], [-3.777, 0.727, -2.313], [0.0, 2.907, -2.313], [-1.259, 0.727, -2.313], [-3.777, -0.727, -1.799], [-1.259, 3.634, -1.799], [-2.518, 1.454, -1.799], [-5.036, 1.454, -1.799], [0.0, 1.454, -1.799], [-3.777, -0.727, -0.257], [-1.259, 3.634, -0.257], [-2.518, 1.454, -0.257], [-5.036, 1.454, -0.257], [0.0, 1.454, -0.257], [-2.518, 0.0, 0.257], [0.0, 4.361, 0.257], [-1.259, 2.18, 0.257], [-3.777, 2.18, 0.257], [-5.036, 0.0, 0.257], [-2.518, 0.0, 1.799], [0.0, 4.361, 1.799], [-1.259, 2.18, 1.799], [-3.777, 2.18, 1.799], [-5.036, 0.0, 1.799], [-1.259, 0.727, 2.313], [-5.036, -1.454, 2.313], [0.0, 2.907, 2.313], [-2.518, 2.907, 2.313], [-3.777, 0.727, 2.313], [-1.259, 0.731, 3.854], [-5.03, -1.458, 3.858], [0.006, 2.902, 3.851], [-2.512, 2.904, 3.857], [-3.781, 0.721, 3.859], [-1.248, 3.634, 4.364], [-2.521, 1.451, 4.368], [-3.772, -0.731, 4.37], [-5.039, 1.452, 4.375], [0.003, 1.452, 4.366], [-2.52, 1.449, 5.914], [-3.778, -0.731, 5.914], [-1.258, 3.631, 5.914], [-5.035, 1.453, 5.921], [0.003, 1.448, 5.914], [0.002, -0.0, 6.417], [-1.261, 2.177, 6.408], [-5.04, -0.005, 6.419], [-3.776, 2.178, 6.422], [-2.513, -0.006, 6.417], [-3.769, 2.168, 7.986], [-2.502, -0.002, 7.988], [-6.289, -2.17, 8.007], [-5.033, -0.0, 7.996], [-1.256, 2.191, 7.999], [-3.763, 0.719, 8.429], [-0.009, 2.92, 8.47], [-2.53, 2.903, 8.47], [-1.242, 0.741, 8.472], [-5.013, -1.46, 8.475], [-5.96, 1.974, 10.259], [-1.639, 1.982, 10.258], [-3.824, -0.261, 10.281], [-3.804, 1.917, 11.059], [-1.726, -0.226, 11.082], [-5.896, -0.236, 11.092], [-2.764, 3.02, 11.914], [-4.856, 0.853, 11.916], [-0.658, 0.843, 11.931], [-0.668, 3.023, 12.802], [-2.759, 0.848, 12.797], [-4.858, -1.338, 12.805], [-2.763, 3.025, 13.66], [-0.664, 0.845, 13.667], [-4.859, 0.845, 13.664], [-3.81, 1.936, 14.592], [-1.714, -0.244, 14.592], [-5.909, -0.243, 14.592], [-1.712, 1.938, 15.261], [-5.908, 1.937, 15.26], [-3.811, -0.245, 15.261], [-3.812, 1.936, 16.9], [-1.713, -0.242, 16.899], [-5.909, -0.243, 16.899], [-1.714, 1.939, 17.568], [-5.91, 1.938, 17.567], [-3.81, -0.243, 17.568], [-2.762, 0.849, 18.497], [-0.664, 3.028, 18.496], [-4.86, -1.333, 18.496]]}, "structure_relaxed_in_r2scan": {"lattice_angstrom": [[0.0, 4.361, 0.0], [-6.294, -2.18, 0.0], [0.963, 0.208, 32.162]], "species": ["V", "V", "V", "B", "B", "B", "B", "B", "B", "V", "V", "V", "C", "C", "C", "C", "C", "C", "C", "C", "C", "C", "C", "C", "C", "C", "C", "C", "C", "C", "C", "C", "C", "C", "C", "C", "C", "C", "C", "C", "C", "C", "C", "C", "C", "C", "C", "C", "C", "C", "C", "C", "C", "C", "C", "C", "C", "C", "C", "C", "C", "C", "C", "C", "C", "C", "C", "C", "C", "C", "C", "C", "C", "C", "C", "C", "C", "C", "C", "C", "C", "C", "C", "C", "C", "C", "C", "C", "C", "C", "C", "C", "C", "C", "C", "C", "C", "C", "C", "C", "C", "C", "V", "V", "V", "B", "B", "B", "B", "B", "B", "V", "V", "V", "B", "B", "B", "B", "B", "B", "V", "V", "V", "V", "V", "V", "B", "B", "B", "B", "B", "B"], "cartesian_positions_angstrom": [[-5.805, 0.63, -12.809], [-1.613, 0.629, -12.807], [-3.712, 2.808, -12.81], [-5.816, -1.558, -11.919], [-3.712, 0.634, -11.93], [-1.611, 2.797, -11.917], [-4.744, -0.497, -11.081], [-0.574, 3.883, -11.071], [-2.677, 1.748, -11.056], [-2.677, -0.457, -10.305], [-0.508, 1.68, -10.274], [-4.796, 1.643, -10.263], [-6.29, 0.713, -8.474], [-3.76, 0.726, -8.492], [-1.287, 0.725, -8.481], [-5.043, -1.481, -8.465], [-2.513, 2.914, -8.453], [-6.296, -0.744, -8.002], [-5.036, 1.432, -7.991], [-3.786, -0.733, -8.0], [-2.52, 1.464, -7.994], [-1.255, 3.632, -7.994], [-1.252, 3.643, -6.422], [-2.518, 1.464, -6.422], [-0.007, 1.453, -6.415], [-3.782, -0.721, -6.423], [-5.031, 1.448, -6.41], [-2.519, 0.007, -5.918], [-5.039, -0.003, -5.914], [-6.29, -2.18, -5.913], [-1.258, 2.189, -5.913], [-3.777, 2.185, -5.916], [-2.521, 0.002, -4.371], [-1.265, 2.178, -4.365], [-5.041, -0.006, -4.363], [-0.001, -0.004, -4.363], [-3.776, 2.176, -4.368], [-5.035, -1.46, -3.854], [-2.522, 2.911, -3.856], [-3.781, 0.722, -3.856], [-0.005, 2.902, -3.855], [-1.262, 0.724, -3.856], [-5.036, -1.454, -2.313], [-2.518, 2.907, -2.313], [-3.777, 0.727, -2.313], [0.0, 2.907, -2.313], [-1.259, 0.727, -2.313], [-3.777, -0.727, -1.799], [-1.259, 3.634, -1.799], [-2.518, 1.454, -1.799], [-5.036, 1.454, -1.799], [0.0, 1.454, -1.799], [-3.777, -0.727, -0.257], [-1.259, 3.634, -0.257], [-2.518, 1.454, -0.257], [-5.036, 1.454, -0.257], [0.0, 1.454, -0.257], [-2.518, 0.0, 0.257], [0.0, 4.361, 0.257], [-1.259, 2.18, 0.257], [-3.777, 2.18, 0.257], [-5.036, 0.0, 0.257], [-2.518, 0.0, 1.799], [0.0, 4.361, 1.799], [-1.259, 2.18, 1.799], [-3.777, 2.18, 1.799], [-5.036, 0.0, 1.799], [-1.259, 0.727, 2.313], [-5.036, -1.454, 2.313], [0.0, 2.907, 2.313], [-2.518, 2.907, 2.313], [-3.777, 0.727, 2.313], [-1.258, 0.725, 3.854], [-5.038, -1.454, 3.856], [0.001, 2.91, 3.855], [-2.519, 2.905, 3.856], [-3.776, 0.726, 3.856], [-1.258, 3.633, 4.366], [-2.516, 1.452, 4.371], [-3.778, -0.728, 4.37], [-5.034, 1.454, 4.373], [-0.003, 1.456, 4.365], [-2.52, 1.452, 5.919], [-3.783, -0.73, 5.917], [-1.264, 3.64, 5.917], [-5.036, 1.453, 5.922], [-0.003, 1.458, 5.914], [0.0, 0.005, 6.411], [-1.264, 2.186, 6.414], [-5.045, -0.002, 6.423], [-3.778, 2.177, 6.427], [-2.52, -0.002, 6.423], [-3.779, 2.172, 7.999], [-2.514, 0.007, 7.997], [-6.292, -2.165, 7.997], [-5.039, 0.007, 7.995], [-1.261, 2.199, 7.997], [-3.778, 0.722, 8.453], [-0.005, 2.924, 8.466], [-2.541, 2.912, 8.49], [-1.251, 0.744, 8.473], [-5.017, -1.449, 8.486], [-5.953, 1.985, 10.259], [-1.65, 1.979, 10.278], [-3.788, -0.252, 10.308], [-3.771, 1.89, 11.053], [-1.716, -0.225, 11.085], [-5.889, -0.229, 11.077], [-2.749, 3.01, 11.928], [-4.845, 0.85, 11.916], [-0.644, 0.841, 11.928], [-0.655, 3.016, 12.809], [-2.746, 0.84, 12.82], [-4.849, -1.346, 12.807], [-2.75, 3.018, 13.665], [-0.651, 0.837, 13.665], [-4.845, 0.839, 13.662], [-3.797, 1.927, 14.593], [-1.696, -0.255, 14.592], [-5.893, -0.252, 14.591], [-1.697, 1.927, 15.274], [-5.893, 1.932, 15.268], [-3.796, -0.251, 15.272], [-3.799, 1.925, 16.894], [-1.701, -0.256, 16.892], [-5.896, -0.258, 16.894], [-1.7, 1.927, 17.572], [-5.898, 1.926, 17.573], [-3.801, -0.253, 17.573], [-2.745, 0.834, 18.499], [-0.65, 3.015, 18.5], [-4.846, -1.344, 18.501]]}}], "notes_on_the_results": {"notes": ["the search could add or remove atoms at the chemical potentials given, as if from a reservoir, and the interface energy includes what that gained; had the two crystals been their only source, with pure elements left over, the same cells would give 4.52 J/m², or less if those elements reacted in turn"]}, "run_times": ["structure search with the learned potential PET-MAD (132 atoms): 1,110 s on 16 vCPUs (AMD EPYC).", "r²SCAN relaxation in our DFT code (132 atoms): 131 s on 16 vCPUs (AMD EPYC).", "r²SCAN single point in our DFT code (132 atoms): 143 s on 16 vCPUs (AMD EPYC)."]}